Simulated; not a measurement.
{"material": "amorphous Si₅₅Ge₂₇Mg₁₈ oxide", "family": "silicate glasses and oxynitrides", "design": {"base": "Si", "second": "Mg", "second_percent": 18, "third": "Ge", "third_percent": 27, "fourth": null, "fourth_percent": 0, "nitrogen": 0}, "nominal_atomic_percent": {"Ge": 9.57, "Mg": 6.38, "O": 64.54, "Si": 19.5}, "method": "One cell of this glass, which learned potentials quenched from the melt and DFT then relaxed. One cell's values scatter about the glass's. Springs kept the hot anions from pairing. So fast a quench leaves more disorder than a real glass has, and the composition may really crystallise or unmix. VASP then calculated the cells in r²SCAN+rVV10 at one k-point, without spin. A cell counts as relaxed if no force is over 0.15 eV/Å. A learned potential proposes how the ions follow a strain or a field, and directions in which it slides are pinned. That can leave one cell's modulus a fifth too high. The moduli are Voigt's averages, an upper bound. Neighbours are counted within 1.32 times the cation's usual distance to its three nearest anions, and their means are over the cations. The mean bond length averages each kind of bond's median. The formation energy is from the elements' crystals and molecules, whose runs had their own cutoff and k-meshes, with no correction. The electrons' responses are plain r²SCAN's. The spectrum is of independent electrons on a finer mesh, with the empty bands raised by HSE06's shift. Tauc's line is fitted where α is 30,000 to 200,000 per cm, and no gap is given where it ends well below the cells' lowest transitions. The index is at 633 nm, from ε∞ in a finite field, with that spectrum's dispersion.", "check_against_measurements": {"summary": "Against measurements on dense films and bulk glasses of oxides and oxynitrides, this method's mean error, and its root-mean-square error in a change, were: density 1% low and 5% (45 cases); Young's modulus 18% low and 21% (29 cases); index 1% high and 3% (34 cases); dielectric constant κ 3% low and 37% (76 cases); Tauc gap 13% low and 23% (31 cases, and 1 with no value). Over amorphous materials of all sorts, they were 1% high and 2% for 50 bond lengths, and 1% high and 13% for 53 coordination numbers. No formation energy or thermal conductivity was compared.", "properties": {"density": {"bar": "met", "least_change_taken_as_resolved": "12%"}, "Young's modulus": {"bar": "missed, with an error in a change of 21% (23% among films), against a bar of 11% and 64% for predicting no change", "least_change_taken_as_resolved": "26%"}, "refractive index": {"bar": "missed, with an error in a change of 4.1% among films, against a bar of 3.5% and 19% for predicting no change", "least_change_taken_as_resolved": "7%"}, "dielectric constant κ": {"bar": "missed, with an error in a change of 37% (45% among films), against a bar of 15% and 90% for predicting no change", "least_change_taken_as_resolved": "57%"}, "Tauc gap": {"bar": "missed, with an error in a change of 23%, against a bar of 9% and 39% for predicting no change", "least_change_taken_as_resolved": "26%"}, "mean bond length": {"bar": "missed, with an error in a change of 2.7% among films, against a bar of 2% and 22% for predicting no change", "least_change_taken_as_resolved": "4%"}, "mean coordination number": {"bar": "missed, with an error in a change of 13% (15% among films), against a bar of 10% and 69% for predicting no change", "least_change_taken_as_resolved": "17%"}}}, "atoms_in_the_cell": {"Ge": 9, "Mg": 7, "O": 63, "Si": 19}, "density_g_per_cm3": 2.776, "youngs_modulus_gpa": 59.402, "mean_coordination": 4.057, "mean_bond_length_angstrom": 1.729, "formation_energy_ev_per_atom": -2.617, "static_dielectric_constant": 5.556, "refractive_index": 1.545, "tauc_gap_ev": 4.868, "bulk_modulus_gpa": 31.43, "shear_modulus_gpa": 25.064, "electronic_dielectric_constant": 2.353, "hse06_gap_between_levels_at_gamma_ev": 4.779, "failures": [], "structure_from_the_learned_potential": {"cubic_cell_side_angstrom": 11.305, "positions_angstrom": {"Ge": [[2.816, 11.277, 0.912], [10.944, 3.319, 10.491], [0.64, 0.945, 6.938], [3.626, 1.597, 8.143], [0.146, 3.861, 7.402], [2.654, 3.512, 0.521], [4.393, 11.272, 5.561], [4.248, 1.708, 3.046], [5.599, 5.997, 2.246]], "Mg": [[2.541, 4.552, 8.787], [0.187, 8.539, 8.603], [2.663, 2.969, 5.481], [0.199, 1.11, 0.834], [5.441, 3.492, 10.029], [8.199, 5.206, 0.328], [8.376, 2.49, 10.808]], "O": [[1.091, 3.468, 3.989], [10.884, 8.127, 10.339], [2.911, 1.461, 1.899], [10.219, 1.731, 10.771], [1.604, 0.301, 11.089], [6.42, 9.318, 1.483], [4.041, 2.836, 11.173], [10.036, 6.71, 3.489], [5.754, 1.911, 2.16], [5.174, 8.697, 10.553], [1.927, 1.075, 8.142], [1.786, 8.36, 7.624], [0.572, 4.033, 9.147], [0.368, 8.06, 1.897], [3.97, 2.952, 4.149], [4.274, 0.124, 3.849], [8.459, 6.838, 10.221], [8.072, 8.413, 3.42], [3.943, 1.493, 6.397], [2.533, 7.88, 3.303], [3.989, 3.256, 8.544], [0.924, 3.08, 0.424], [2.201, 9.963, 1.895], [3.216, 10.127, 6.127], [6.051, 10.9, 5.909], [4.676, 5.966, 0.769], [4.464, 10.852, 0.607], [2.597, 5.528, 4.317], [2.614, 7.593, 0.629], [6.754, 2.066, 9.858], [9.859, 8.697, 7.665], [6.314, 7.211, 8.687], [10.158, 8.885, 5.028], [4.378, 8.728, 7.958], [9.974, 6.348, 0.872], [7.27, 0.201, 8.126], [3.534, 7.53, 5.758], [8.613, 6.799, 5.593], [8.65, 10.591, 6.114], [2.509, 5.076, 10.803], [6.733, 4.988, 10.104], [11.225, 10.701, 6.815], [8.83, 8.616, 0.809], [2.887, 4.254, 2.075], [8.109, 5.544, 7.865], [1.81, 4.035, 6.926], [4.738, 0.522, 8.957], [6.664, 10.836, 10.556], [0.675, 5.475, 2.361], [7.655, 3.436, 1.05], [7.84, 2.65, 3.545], [3.851, 6.733, 9.639], [6.081, 4.475, 2.851], [10.8, 2.22, 7.414], [7.746, 1.699, 5.986], [10.457, 5.146, 6.794], [9.464, 4.185, 10.497], [10.087, 2.421, 4.805], [4.887, 6.826, 3.586], [0.022, 1.289, 2.728], [7.122, 6.73, 1.634], [1.17, 1.434, 5.303], [8.316, 4.2, 5.613]], "Si": [[9.201, 7.745, 4.411], [1.954, 8.402, 1.897], [0.181, 2.066, 4.065], [6.333, 0.599, 9.371], [6.824, 3.103, 2.379], [7.628, 8.314, 1.862], [3.406, 6.953, 4.272], [9.947, 9.686, 6.454], [4.947, 7.887, 9.18], [8.503, 2.723, 4.995], [7.396, 6.124, 9.179], [1.806, 4.678, 3.183], [5.682, 9.931, 0.165], [3.138, 8.672, 6.885], [7.418, 0.209, 6.524], [10.929, 6.661, 2.167], [3.398, 6.404, 11.188], [8.87, 5.452, 6.457], [9.629, 7.608, 11.084]]}}, "structure_relaxed_by_dft": {"cubic_cell_side_angstrom": 11.226, "positions_angstrom": {"Ge": [[2.762, 11.225, 0.867], [10.88, 3.324, 10.399], [0.624, 0.934, 6.932], [3.608, 1.604, 8.108], [0.158, 3.868, 7.335], [2.654, 3.428, 0.529], [4.311, 11.181, 5.5], [4.222, 1.705, 2.995], [5.573, 5.938, 2.24]], "Mg": [[2.558, 4.586, 8.709], [0.16, 8.516, 8.554], [2.682, 2.943, 5.453], [0.155, 1.105, 0.809], [5.41, 3.496, 9.923], [8.154, 5.189, 0.331], [8.322, 2.509, 10.659]], "O": [[1.125, 3.395, 3.952], [10.852, 8.103, 10.308], [2.863, 1.519, 1.84], [10.139, 1.729, 10.641], [1.565, 0.328, 10.948], [6.358, 9.265, 1.519], [4.02, 2.765, 11.031], [9.94, 6.605, 3.484], [5.726, 1.866, 2.102], [5.142, 8.642, 10.504], [1.911, 1.085, 8.129], [1.745, 8.245, 7.584], [0.595, 4.07, 9.074], [0.348, 7.996, 1.94], [3.988, 2.943, 4.119], [4.179, 0.11, 3.781], [8.402, 6.837, 10.143], [8.036, 8.392, 3.424], [3.905, 1.482, 6.352], [2.549, 7.871, 3.305], [3.994, 3.276, 8.445], [0.906, 3.057, 0.439], [2.121, 9.934, 1.864], [3.113, 10.059, 6.076], [5.972, 10.79, 5.827], [4.671, 5.928, 0.752], [4.416, 10.794, 0.635], [2.578, 5.493, 4.3], [2.591, 7.544, 0.646], [6.711, 2.069, 9.72], [9.737, 8.588, 7.632], [6.264, 7.183, 8.599], [10.157, 8.79, 5.009], [4.319, 8.73, 7.93], [9.897, 6.299, 0.866], [7.206, 0.122, 8.058], [3.541, 7.471, 5.754], [8.505, 6.771, 5.568], [8.578, 10.472, 6.022], [2.498, 5.018, 10.737], [6.689, 4.978, 10.05], [11.119, 10.605, 6.871], [8.773, 8.581, 0.819], [2.924, 4.245, 2.053], [8.058, 5.482, 7.82], [1.821, 4.026, 6.852], [4.695, 0.496, 8.911], [6.635, 10.784, 10.522], [0.676, 5.397, 2.336], [7.638, 3.402, 1.02], [7.811, 2.575, 3.502], [3.814, 6.687, 9.563], [6.069, 4.418, 2.837], [10.717, 2.23, 7.393], [7.674, 1.662, 5.954], [10.396, 5.144, 6.696], [9.404, 4.203, 10.378], [10.033, 2.389, 4.799], [4.878, 6.771, 3.585], [0.013, 1.224, 2.71], [7.097, 6.684, 1.645], [1.17, 1.382, 5.289], [8.244, 4.162, 5.561]], "Si": [[9.151, 7.685, 4.397], [1.926, 8.364, 1.907], [0.193, 2.009, 4.046], [6.294, 0.581, 9.299], [6.806, 3.05, 2.342], [7.58, 8.273, 1.875], [3.396, 6.91, 4.265], [9.866, 9.585, 6.425], [4.905, 7.854, 9.12], [8.445, 2.678, 4.964], [7.35, 6.106, 9.111], [1.823, 4.623, 3.159], [5.639, 9.88, 0.195], [3.089, 8.612, 6.853], [7.342, 0.158, 6.454], [10.847, 6.581, 2.17], [3.367, 6.351, 11.121], [8.798, 5.417, 6.402], [9.575, 7.579, 11.017]]}}, "run_times": ["melt and quench on the learned potential PET-MAD-S 1.6 (with VASP's single points, to correct its pressure), 6 runs (98 to 102 atoms): 6,902 to 11,132 s each on 4 vCPUs (AMD EPYC).", "r²SCAN+rVV10 relaxation in VASP, 6 runs (98 to 102 atoms): 479 to 1,460 s each on 16 vCPUs (AMD EPYC, Intel Xeon).", "r²SCAN response to a field in VASP, 4 runs (98 to 102 atoms): 906 to 2,189 s each on 16 vCPUs (AMD EPYC, Intel Xeon).", "r²SCAN response to a field in VASP (again, by damped steps, as the Born charges had missed their sum rule), 3 runs (98 to 102 atoms): 2,632 to 3,063 s each on 16 vCPUs (AMD EPYC).", "r²SCAN+rVV10 force constants in VASP, 4 runs (98 to 102 atoms): 836 to 1,601 s each on 16 vCPUs (AMD EPYC, Intel Xeon).", "r²SCAN+rVV10 elastic constants in VASP, 6 runs (98 to 102 atoms): 1,424 to 2,172 s each on 16 vCPUs (AMD EPYC, Intel Xeon).", "HSE06 levels in VASP, 4 runs (98 to 102 atoms): 235 to 286 s each on 16 vCPUs (AMD EPYC, Intel Xeon).", "r²SCAN optical spectrum in VASP, 4 runs (98 to 102 atoms): 385 to 929 s each on 16 vCPUs (AMD EPYC, Intel Xeon)."]}